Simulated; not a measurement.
{"title": "First ligand exchange, on Si(100)-(2×1), with one NH₂ and one H on each dimer, and every NH₂ on the same side of the row: AlMe₂(OiPr) monomer binds at N–H and loses Me as CH₄", "sort": "first ligand exchange", "process": "Steps of this sort occur in a precursor's half-cycle of atomic layer deposition. These molecules and this surface are one of many combinations that were calculated for comparison, and need not be a working process.", "equation": "N–H* + AlMe₂(OiPr) → N–AlMe(OiPr)* + CH₄", "notation": "A star marks what is bound to the surface. Me is methyl and OiPr is isopropoxo. AlMe₂(OiPr) arrives as a monomer. Such compounds can form dimers or chains, and the energies leave out what it takes to part those.", "surface": "Si(100)-(2×1), with one NH₂ and one H on each dimer, and every NH₂ on the same side of the row", "molecules": ["AlMe₂(OiPr), isopropoxodimethylaluminium (DMAI)", "CH₄, methane"], "series": [{"series": "on several surfaces: AlMe₂(OiPr) monomer binds at X–H and loses Me as CH₄", "what_changes": "the surface", "here": "Si(100)-(2×1), with one NH₂ and one H on each dimer, and every NH₂ on the same side of the row"}, {"series": "on Si(100)-(2×1), with one NH₂ and one H on each dimer, and every NH₂ on the same side of the row: a precursor of Al binds at N–H and loses Me as CH₄", "what_changes": "the rest of the precursor", "here": "AlMe₂(OiPr) monomer"}], "method": {"slab": "The slab was cut from the bulk crystal, with 7 atomic layers and an H-capped back. The lowest 2 layers and their H are held. The top's arrangement is the lowest in DFT of several that annealing with the learned potential PET-MAD-S proposed. The cell has r²SCAN+rVV10's own lattice constants. For this record DFT relaxed all but the 32 held atoms of the slab's 88 (Si₅₆N₄H₂₈), in a periodic cell of 10.87 by 10.87 Å at 90° (1.18 nm²) that is 27.5 Å high. Any DFT that went into making the slab beforehand, as for its lattice constants, was done in our DFT code, another plane-wave PAW code.", "dft": "Plane-wave PAW DFT in VASP 6.6.1, with a cutoff of 500 eV, a 2×2 mesh of k-points shifted from Γ by 0.5 and 0.5 of a step, Gaussian smearing of 0.01 eV and a dipole correction. Each gas is one molecule in a box, at the same cutoff. The PAW datasets are VASP's Al, C_GW_new, H_GW, N_GW_new, O_GW_new and Si, whose projectors are applied in real space on slabs. Structures were converged on r²SCAN+rVV10's own forces, to 0.03 eV/Å unless a doubt says otherwise, by our optimiser, in which a learned potential only chooses the next point. Each energy is then a single point from a fresh start, with its total moment held at a whole number. Where a closed shell on a slab had orbitals that polarise easily, or a narrow gap, a start with opposed moments was tried too, and a triplet if that won, if the gap was narrow or, in r²SCAN+rVV10, if one atom had filled and empty levels close together. A molecule with a small gap was tried at other total moments. Other methods began from r²SCAN+rVV10's moments, and on a slab kept an open shell's total. The lowest state is given, and that search can miss a lower one. The values in HSE06-D3(BJ), rev-vdW-DF2 and RPBE are such single points on r²SCAN+rVV10's structures, and not those methods' own minima or saddles. RPBE has no dispersion term, so can put a state that dispersion binds, as it does a large adsorbed molecule, far too high. Short launches in RPBE start each run, seed its spins, and print the charges of r²SCAN+rVV10's orbitals, which they then hold still. Their energies and forces, of which VASP can warn, aren't used.", "search": "Paths were searched with the potential PET-MAD (PET-MAD-S 1.6, learned from r²SCAN without spin), with D3(BJ) added. From 4 choices of reacting atoms it relaxed 243 poses with the bonds half made, tried to climb from 33 of them to saddles, and drove the bonds from 20 other starts, and found 51 paths, repeats included. The choices were of these sorts: at an NH₂ bonded to one Si, with that group's own hydrogen; at an NH₂ bonded to one Si, with that group's own hydrogen, from a start that also touches an NH₂ bonded to one Si. A second learned potential made 186 further searches for saddles and relaxed 200 poses of the adsorbed gas. The path that is given began as the second potential's proposal. 9 of the lowest paths were then tried in DFT. The record gives one that runs downhill from the gas if there is one, and otherwise the lowest, preferring those without side reactions. Each saddle has a negative curvature in DFT, and was followed down on both sides. A lower path, or another reaction altogether, may exist. Any barrier between the gas and the path's start wasn't searched for in DFT.", "clusters": "A value “on a cluster” is the slab's in HSE06-D3(BJ), plus the named method's less HSE06-D3(BJ)'s on C5H18AlNOSi, which is cut from each structure around the reacting atoms, with H on its 3 cut bonds. A gas is its own cluster. Those runs are PySCF's, all-electron and scalar-relativistic (X2C), with density fitting and no counterpoise correction. The functionals are in x2c-TZVPPall with added diffuse functions, and the VV10 and rVV10 terms are evaluated on densities that were converged without them. CCSD(T) is on restricted Hartree–Fock orbitals in x2c-TZVPPall, with a frozen core, and without the empty natural orbitals that MP2 and HSE06 hardly fill. MP2 adds those orbitals and the step to x2c-QZVPPall with diffuse functions, without extrapolating. Whatever the cluster leaves out, such as most of a molecule's binding by dispersion, stays the hybrid's. As a test of the cut, the change from r²SCAN+rVV10 to HSE06-D3(BJ) in the barrier differs by 0.00 eV between cluster and slab, or 0% of that value. In six other cases, ωB97M-V's values on a cluster lay a mean 0.07 eV (6%) from its values on the whole slab in our DFT code, mostly binding more, and 0.19 eV (25%) for one adsorption.", "zero_point_terms": "They are harmonic, from the vibrations of 14 atoms at and around the reacting bonds, with all the others held. Each is for r²SCAN+rVV10's own states, and needn't suit a method whose value is between others. None is given for a value whose free molecule isn't wholly among those atoms. DFT's are from central differences of 0.03 Å, which soften the turning of an X–H, so that a free H₂'s or HF's reads up to about 200i cm⁻¹. "}, "known_errors": ["This sort of step missed our check against measurements. Against 4 measured apparent activation energies, of silanes with silica's OH and of water with Al–CH₃, with zero-point terms added, r²SCAN+rVV10 was off by 0.27 eV on average (31% of their mean size), and too low in 2. On the same structures the error was 0.26 eV (30%) in HSE06-D3(BJ), 0.28 eV (33%) in rev-vdW-DF2, 0.48 eV (56%) in RPBE. Of 5 differences over 0.3 eV between those cases, r²SCAN+rVV10 had the right sign in 3, and was off by 0.45 eV (55%) on average. One reference was measured in supercritical CO₂, and one is our slope through two measured rates. No barrier of a metal precursor, or on a nitride, was checked. As a rough test of energies, one molecule's ligand exchanges in r²SCAN+rVV10 released this share of a whole cycle's measured heat, which includes the film's condensation: 72% for Al₂O₃. These checks, and any counts of repeated searches, are from calculations in our DFT code, another code. On our DFT code's structures for 81 cases, VASP's barriers and energies differed from that code's by a mean 0.016 eV in r²SCAN+rVV10 (1.4% of their mean size), by 0.009 eV or less in HSE06-D3(BJ) and RPBE (under 1%), and by 0.031 eV in rev-vdW-DF2 (3%). In the 38 quickest of 64 cases that were repeated whole, r²SCAN+rVV10's values differed by a median 0.013 eV (1%). But three of those searches ended with another path or site, and had values up to fourfold, or 1.5 eV, apart.", "In 97 random steps of this kind, searched with one potential, a second search with twice the tries found a path more than 0.1 eV lower, or one with no barrier, in 16, where barriers averaged 0.9 eV. Three slower ones hadn't ended, and neither search can find a mechanism that wasn't among its routes.", "In our DFT code, a finer k-mesh moved barriers and reaction energies by under 0.01 eV on average (under 1%), and by 0.17 eV at most.", "Energies are electronic ones, extrapolated to no smearing, with no zero-point, thermal or entropy terms and no spin–orbit coupling. They hold for this slab and coverage, and the slab's size wasn't varied for this case."], "reacting_bonds": {"site_and_mechanism": "at an NH₂ bonded to one Si, with that group's own hydrogen", "bonds_to_form": ["H87–C90", "Al89–N86"], "bonds_to_break": ["N86–H87", "Al89–C90"]}, "outcome": "One saddle was found on the path.", "values": [{"quantity": "barrier", "definition": "The energy of the saddle less that of the path's start.", "eV": {"r²SCAN+rVV10": 1.11, "CCSD(T) on a cluster": 1.34, "HSE06-D3(BJ)": 1.17, "rev-vdW-DF2": 1.09, "RPBE": 1.03, "ωB97M-V on a cluster": 1.31}, "agreement": "The slab's 3 methods with dispersion span 0.08 eV, or 7% of r²SCAN+rVV10's value.", "zero_point_term_to_add_eV": {"r²SCAN+rVV10": -0.13}}, {"quantity": "saddle's energy from the gas", "definition": "The energy of the saddle less that of the reactants apart. It's negative where the saddle lies below the gas's level.", "eV": {"r²SCAN+rVV10": -0.5, "CCSD(T) on a cluster": -0.32, "HSE06-D3(BJ)": -0.47, "rev-vdW-DF2": -0.4, "RPBE": 0.69, "ωB97M-V on a cluster": -0.31}, "agreement": "The slab's 3 methods with dispersion agree on the sign, and span 0.10 eV, or 20% of r²SCAN+rVV10's value. RPBE, without dispersion, has the opposite sign to r²SCAN+rVV10."}, {"quantity": "reverse barrier", "definition": "The energy of the saddle less that of the path's end.", "eV": {"r²SCAN+rVV10": 1.12, "CCSD(T) on a cluster": 1.38, "HSE06-D3(BJ)": 1.17, "rev-vdW-DF2": 1.14, "RPBE": 1.28, "ωB97M-V on a cluster": 1.35}, "agreement": "The slab's 3 methods with dispersion span 0.05 eV, or 4% of r²SCAN+rVV10's value.", "zero_point_term_to_add_eV": {"r²SCAN+rVV10": -0.07}}, {"quantity": "adsorption energy", "definition": "The energy of the path's start less that of the reactants apart. It's negative where the gas binds, before it reacts. Only places near the reacting sites were searched.", "eV": {"r²SCAN+rVV10": -1.61, "CCSD(T) on a cluster": -1.66, "HSE06-D3(BJ)": -1.65, "rev-vdW-DF2": -1.49, "RPBE": -0.34, "ωB97M-V on a cluster": -1.63}, "agreement": "The slab's 3 methods with dispersion agree on the sign, and span 0.16 eV, or 10% of r²SCAN+rVV10's value. RPBE, without dispersion, has the same sign as r²SCAN+rVV10."}, {"quantity": "reaction energy", "definition": "The energy of the products apart less that of the reactants apart. It's negative where the step releases energy. The surface after was relaxed from this path's end, and may not be in its lowest form.", "eV": {"r²SCAN+rVV10": -1.41, "CCSD(T) on a cluster": -1.49, "HSE06-D3(BJ)": -1.41, "rev-vdW-DF2": -1.35, "RPBE": -0.73, "ωB97M-V on a cluster": -1.44}, "agreement": "The slab's 3 methods with dispersion agree on the sign, and span 0.06 eV, or 4% of r²SCAN+rVV10's value. RPBE, without dispersion, has the same sign as r²SCAN+rVV10."}, {"quantity": "reaction energy to the lowest product found", "definition": "The same equation's energy, to the lowest product of a separate search over sites and conformers, which a learned potential proposed and DFT relaxed. No path to that product was calculated. This case's series take this value. Its route or site, before it relaxed: at an NH₂ bonded to one Si, with that group's own hydrogen. In it N86 is bonded to H88, Si56 and Al89; Al89 is bonded to O101, N86, C94 and N83.", "eV": {"r²SCAN+rVV10": -2.28, "HSE06-D3(BJ)": -2.25, "rev-vdW-DF2": -2.13, "RPBE": -1.33}, "agreement": "The slab's 3 methods with dispersion agree on the sign, and span 0.15 eV, or 7% of r²SCAN+rVV10's value. RPBE, without dispersion, has the same sign as r²SCAN+rVV10."}, {"quantity": "reaction energy before anything leaves", "definition": "The energy of the path's end less that of the reactants apart.", "eV": {"r²SCAN+rVV10": -1.62, "CCSD(T) on a cluster": -1.7, "HSE06-D3(BJ)": -1.64, "rev-vdW-DF2": -1.54, "RPBE": -0.6, "ωB97M-V on a cluster": -1.67}, "agreement": "The slab's 3 methods with dispersion agree on the sign, and span 0.10 eV, or 6% of r²SCAN+rVV10's value. RPBE, without dispersion, has the same sign as r²SCAN+rVV10."}, {"quantity": "desorption energy of what leaves", "definition": "The energy of the products apart less that of the path's end. It includes the surface's relaxation afterwards, and no barrier to it was searched for.", "eV": {"r²SCAN+rVV10": 0.22, "CCSD(T) on a cluster": 0.2, "HSE06-D3(BJ)": 0.22, "rev-vdW-DF2": 0.19, "RPBE": -0.13, "ωB97M-V on a cluster": 0.22}, "agreement": "The slab's 3 methods with dispersion agree on the sign, and span 0.03 eV, or 14% of r²SCAN+rVV10's value. RPBE, without dispersion, has the opposite sign to r²SCAN+rVV10.", "zero_point_term_to_add_eV": {"r²SCAN+rVV10": -0.02}}], "rate_constants": {"about": "log₁₀ of rates in s⁻¹ over one saddle at one site, by harmonic transition-state theory. Each takes its method's energies, and r²SCAN+rVV10's quantum vibrations of the atoms that the zero-point terms cover, with those under 50 cm⁻¹ raised to that. The spread is that of the methods with dispersion. It isn't the whole error, since tunnelling, other paths, anharmonic motion and the other atoms' entropy are left out. None is given where a barrier is too low for the theory, or from a molecule that the method binds by under 3kT. They haven't been checked against measurements, and aren't rates of growth or etching.", "tables": [{"of": "From the path's start over the saddle. The molecule can desorb instead, so this doesn't rank gases by how readily they react.", "rates": [{"celsius": 100, "log10_per_second": {"r²SCAN+rVV10": -0.7, "CCSD(T) on a cluster": -3.8, "HSE06-D3(BJ)": -1.5, "rev-vdW-DF2": -0.4, "RPBE": 0.4, "ωB97M-V on a cluster": -3.4}, "spread_in_decades": 3.4}, {"celsius": 200, "log10_per_second": {"r²SCAN+rVV10": 2.2, "CCSD(T) on a cluster": -0.3, "HSE06-D3(BJ)": 1.5, "rev-vdW-DF2": 2.4, "RPBE": 3.0, "ωB97M-V on a cluster": 0.0}, "spread_in_decades": 2.7}, {"celsius": 300, "log10_per_second": {"r²SCAN+rVV10": 4.0, "CCSD(T) on a cluster": 2.0, "HSE06-D3(BJ)": 3.5, "rev-vdW-DF2": 4.2, "RPBE": 4.8, "ωB97M-V on a cluster": 2.3}, "spread_in_decades": 2.2}, {"celsius": 400, "log10_per_second": {"r²SCAN+rVV10": 5.4, "CCSD(T) on a cluster": 3.7, "HSE06-D3(BJ)": 4.9, "rev-vdW-DF2": 5.5, "RPBE": 6.0, "ωB97M-V on a cluster": 3.9}, "spread_in_decades": 1.8}]}, {"of": "Backwards from the path's end over the saddle. The molecule can desorb instead, so this doesn't rank gases by how readily they react.", "rates": [{"celsius": 100, "log10_per_second": {"r²SCAN+rVV10": -3.9, "CCSD(T) on a cluster": -7.3, "HSE06-D3(BJ)": -4.5, "rev-vdW-DF2": -4.1, "RPBE": null, "ωB97M-V on a cluster": -7.0}, "spread_in_decades": 3.4}, {"celsius": 200, "log10_per_second": {"r²SCAN+rVV10": -1.1, "CCSD(T) on a cluster": -3.7, "HSE06-D3(BJ)": -1.5, "rev-vdW-DF2": -1.2, "RPBE": null, "ωB97M-V on a cluster": -3.5}, "spread_in_decades": 2.6}, {"celsius": 300, "log10_per_second": {"r²SCAN+rVV10": 0.8, "CCSD(T) on a cluster": -1.4, "HSE06-D3(BJ)": 0.4, "rev-vdW-DF2": 0.7, "RPBE": null, "ωB97M-V on a cluster": -1.2}, "spread_in_decades": 2.2}, {"celsius": 400, "log10_per_second": {"r²SCAN+rVV10": 2.1, "CCSD(T) on a cluster": 0.2, "HSE06-D3(BJ)": 1.8, "rev-vdW-DF2": null, "RPBE": null, "ωB97M-V on a cluster": 0.4}}]}]}, "notes": ["HSE06-D3(BJ)'s exact exchange is on VASP's coarser grid (PRECFOCK = Fast). "], "states": {"about": "All of these are r²SCAN+rVV10's, unless a key names another method. An atom's number is its place in the cell, and a bonded neighbour is any atom within about 1.3 times the sum of the covalent radii, which at a saddle can be a mere contact. Energies count from the surface before the step, with any arriving gas far away. An imaginary wavenumber is from DFT's curvature along a direction that the optimiser's model gave, so its size is roughly a lower limit. Stiff vibrations are the harmonic ones above 1300 cm⁻¹, of the atoms around the reacting bonds alone. A slab's gap and edges are those of the whole thin slab at its k-points, surface states and underside included, so they aren't the material's own. Those points omit Γ, so they can overstate even the slab's gap, and serve only to compare states. Where a molecule has no bound empty level, its LUMO is a state of its box. The dipole is the whole cell's, and is positive where its positive end is on top. Bader's charges are left out where their basins were doubtful, and on a slab with covalent bonds between like atoms, where their signs can mislead. Hirshfeld's are on another scale, and are usually several times smaller. ", "in_order": [{"state": "the surface before the step", "is": "a minimum", "lengths_Å": {"N86–H87": 1.01}, "stiff_vibrations_per_cm": [1567, 3480, 3567], "bonded_neighbours_Å": {"N86": "H88 1.01, H87 1.01, Si56 1.74", "H87": "N86 1.01"}, "hirshfeld_charges_e": {"N86": -0.3, "H87": 0.11}, "gap_eV": {"r²SCAN+rVV10": 1.52, "HSE06-D3(BJ)": 1.96}, "band_edges_from_the_vacuum_eV": {"r²SCAN+rVV10": {"highest_filled": -4.54, "lowest_empty": -3.02}, "HSE06-D3(BJ)": {"highest_filled": -4.84, "lowest_empty": -2.87}}, "dipole_e_Å": 0.43}, {"state": "the arriving gas", "is": "a molecule of AlC₅H₁₃O", "lengths_Å": {"Al89–C90": 1.94}, "bonded_neighbours_Å": {"Al89": "O101 1.70, C90 1.94, C94 1.95", "C90": "H92 1.09, H93 1.10, H91 1.10, Al89 1.94"}, "hirshfeld_charges_e": {"Al89": 0.59, "C90": -0.27}, "homo_lumo_gap_eV": {"r²SCAN+rVV10": 5.95, "HSE06-D3(BJ)": 6.39}}, {"state": "the path's start", "is": "a minimum", "energy_eV": -1.61, "lengths_Å": {"H87–C90": 2.75, "Al89–N86": 2.01, "N86–H87": 1.02, "Al89–C90": 1.98}, "bonded_neighbours_Å": {"N86": "H87 1.02, H88 1.03, Si56 1.83, Al89 2.01", "H87": "N86 1.02", "Al89": "O101 1.76, C94 1.97, C90 1.98, N86 2.01", "C90": "H91 1.10, H93 1.10, H92 1.10, Al89 1.98"}, "hirshfeld_charges_e": {"N86": -0.22, "H87": 0.12, "Al89": 0.44, "C90": -0.28}, "gap_eV": {"r²SCAN+rVV10": 1.55, "HSE06-D3(BJ)": 1.99}, "dipole_e_Å": 0.1}, {"state": "the saddle", "is": "a saddle", "energy_eV": -0.5, "lengths_Å": {"H87–C90": 1.44, "Al89–N86": 1.9, "N86–H87": 1.34, "Al89–C90": 2.15}, "angles_deg": {"N86–H87–C90": 157, "Al89–C90–H87": 55, "H87–N86–Al89": 64, "C90–Al89–N86": 84}, "imaginary_wavenumber_per_cm": 1390, "bonded_neighbours_Å": {"N86": "H88 1.03, H87 1.34, Si56 1.76, Al89 1.90", "H87": "N86 1.34, Al89 1.78", "Al89": "O101 1.73, H87 1.78, N86 1.90, C94 1.95, C90 2.15", "C90": "H93 1.09, H92 1.10, H91 1.10, Al89 2.15"}, "hirshfeld_charges_e": {"N86": -0.3, "H87": 0.06, "Al89": 0.5, "C90": -0.21}, "gap_eV": {"r²SCAN+rVV10": 1.55, "HSE06-D3(BJ)": 1.99}, "dipole_e_Å": 0.49}, {"state": "the path's end", "is": "a minimum", "energy_eV": -1.62, "lengths_Å": {"H87–C90": 1.09, "Al89–N86": 1.78, "N86–H87": 2.86, "Al89–C90": 3.14}, "bonded_neighbours_Å": {"N86": "H88 1.02, Si56 1.74, Al89 1.78", "H87": "C90 1.09", "Al89": "O101 1.71, N86 1.78, C94 1.94", "C90": "H92 1.09, H93 1.09, H87 1.09, H91 1.09"}, "hirshfeld_charges_e": {"N86": -0.38, "H87": 0.04, "Al89": 0.56, "C90": -0.16}, "gap_eV": {"r²SCAN+rVV10": 1.53, "HSE06-D3(BJ)": 1.98}, "dipole_e_Å": 0.73}, {"state": "the surface after the step", "is": "a minimum", "lengths_Å": {"Al89–N86": 1.78}, "stiff_vibrations_per_cm": [1437, 1439, 3011, 3082, 3100, 3451], "bonded_neighbours_Å": {"N86": "H88 1.02, Si56 1.74, Al89 1.78", "Al89": "O101 1.71, N86 1.78, C94 1.94"}, "hirshfeld_charges_e": {"N86": -0.38, "Al89": 0.58}, "gap_eV": {"r²SCAN+rVV10": 1.53, "HSE06-D3(BJ)": 1.98}, "band_edges_from_the_vacuum_eV": {"r²SCAN+rVV10": {"highest_filled": -4.13, "lowest_empty": -2.59}, "HSE06-D3(BJ)": {"highest_filled": -4.39, "lowest_empty": -2.42}}, "dipole_e_Å": 0.72}, {"state": "the leaving gas", "is": "a molecule of CH₄", "lengths_Å": {"H87–C90": 1.09}, "bonded_neighbours_Å": {"H87": "C90 1.09", "C90": "H93 1.09, H91 1.09, H87 1.09, H92 1.09"}, "hirshfeld_charges_e": {"H87": 0.04, "C90": -0.16}, "homo_lumo_gap_eV": {"r²SCAN+rVV10": 9.67, "HSE06-D3(BJ)": 10.15}}]}, "structures": {"about": "Positions in Å of the reacting groups and the atoms that hold them, with the vacuum along +z. The slab is periodic in its plane, so two bonded atoms may be printed a cell apart. The minima and saddles are r²SCAN+rVV10's.", "the path's start": "Si56 0.53 2.23 14.90; N86 0.19 2.96 16.54; H87 -0.49 3.71 16.38; H88 1.05 3.46 16.81; Al89 -0.60 2.08 18.17; C90 -2.48 2.66 17.95; H91 -3.18 2.08 18.57; H92 -2.83 2.57 16.91; H93 -2.62 3.71 18.23; C94 0.46 2.88 19.63; H95 0.48 3.97 19.57; H96 1.50 2.54 19.63; H97 0.06 2.64 20.63; C98 1.47 -1.06 18.71; C99 0.10 -0.48 19.03; C100 -0.92 -1.58 19.29; O101 -0.34 0.36 17.97; H102 1.81 -1.72 19.51; H103 2.20 -0.26 18.58; H104 1.43 -1.63 17.77; H105 0.20 0.12 19.96; H106 -1.90 -1.15 19.54; H107 -1.05 -2.20 18.40; H108 -0.61 -2.22 20.13", "the saddle": "Si56 0.54 2.23 14.96; N86 0.24 2.84 16.58; H87 -1.02 3.06 16.98; H88 0.85 3.65 16.75; Al89 -0.27 2.04 18.23; C90 -2.18 2.92 17.81; H91 -2.58 2.16 18.50; H92 -2.84 2.88 16.94; H93 -2.32 3.89 18.29; C94 0.49 2.87 19.82; H95 0.59 3.95 19.70; H96 1.50 2.48 20.03; H97 -0.11 2.70 20.71; C98 1.38 -1.12 18.84; C99 0.01 -0.58 19.21; C100 -1.02 -1.68 19.38; O101 -0.44 0.32 18.19; H102 1.74 -1.83 19.60; H103 2.11 -0.32 18.75; H104 1.33 -1.64 17.87; H105 0.10 -0.03 20.16; H106 -1.99 -1.26 19.65; H107 -1.13 -2.24 18.45; H108 -0.71 -2.37 20.17", "the path's end": "Si56 0.53 2.24 14.98; N86 0.29 2.82 16.60; H87 -2.50 2.89 17.23; H88 0.67 3.76 16.69; Al89 0.12 2.02 18.17; C90 -2.89 2.91 18.25; H91 -2.61 2.00 18.79; H92 -3.98 2.96 18.21; H93 -2.51 3.79 18.77; C94 0.50 2.93 19.84; H95 0.58 4.01 19.70; H96 1.45 2.59 20.28; H97 -0.27 2.75 20.60; C98 1.33 -1.23 18.94; C99 -0.01 -0.57 19.22; C100 -1.14 -1.58 19.33; O101 -0.31 0.36 18.17; H102 1.57 -1.95 19.73; H103 2.13 -0.49 18.89; H104 1.29 -1.75 17.98; H105 0.06 -0.02 20.17; H106 -2.09 -1.09 19.53; H107 -1.24 -2.14 18.39; H108 -0.94 -2.29 20.14"}, "run_times": ["search for the step's paths with the learned potential PET-MAD and D3(BJ) (108 atoms): 3,149 s on 16 vCPUs (Intel Xeon).", "first guesses at the step's saddles with the learned potential PET-MAD and D3(BJ) (108 atoms): 475 s on 16 vCPUs (AMD EPYC).", "searches for saddles and their ends with a learned potential, and not DFT, 3 runs (108 atoms): 25 to 197 s each on one shared H100.", "relaxations with a learned potential, and not DFT, 2 runs (103 to 108 atoms): 31 to 48 s each on one shared H100.", "checks of the proposed structures with the learned potential PET-MAD and D3(BJ), 2 runs (108 atoms): 47 to 407 s each on 8 vCPUs (AMD EPYC).", "search for the lowest product with the learned potential PET-MAD and D3(BJ) (108 atoms): 406 s on 16 vCPUs (AMD EPYC).", "single points of a molecule or a capped cluster in HSE06-D3(BJ), ωB97M-V, r²SCAN+rVV10, in a triple-zeta basis, in PySCF, 7 runs (5 to 27 atoms): 11 to 245 s each on 8 vCPUs (AMD EPYC, Intel Xeon).", "CCSD(T) of a molecule or a capped cluster in a triple-zeta basis, with MP2 in a quadruple-zeta one, in PySCF, 2 runs (5 to 7 atoms): 7 to 17 s each on 8 vCPUs (AMD EPYC).", "CCSD(T) of a molecule or a capped cluster in a triple-zeta basis, with MP2 in a quadruple-zeta one, in PySCF, 5 runs (20 to 27 atoms): 240 to 1,212 s each on 16 vCPUs (AMD EPYC, Intel Xeon)."]}